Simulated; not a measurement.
{"formula": "Rb3InOS2", "space_group": "C2/m", "property": "orbital make-up of the electronic states", "method": {"name": "r²SCAN+rVV10, with Löwdin's projections of the states", "program": "our DFT code", "known_error": "In our tests on 61 crystals, our DFT code and VASP agreed within 0.05 eV on a centre and 1 point on a share nine times in ten, but another choice of orbitals often changes a share by 10 to 60% of itself, and typically moves a centre by 0.1 eV, or by 0.3 for an early metal's d and 0.7 for a metal's p."}, "notes": ["Our DFT code projects the states on free atoms' orbitals, made orthogonal by Löwdin's method, and our own script averages over energy, so counts and shares are approximate.", "A shell's centre is the mean energy of the middle 80% of its filled states, over all its element's atoms, and its marks are the means around their 10% and 90% points. Its count includes its share of the bonds, so a formally empty shell has one too.", "Energies are from the valence-band top, and states are counted down to −12 eV, or −17 for Rb 4p and In 5s. A shell may have gaps between its marks, so its centre is a mean and needn't be a level. Weight in a distant band can pull a mark far out, and the centre too.", "The shares of the highest filled and the lowest empty state are means over any states that are degenerate with them. Those within 0.3 eV can differ, since a flatter band nearby can outweigh that state.", "These states are calculated without spin–orbit coupling, which would split In 5p and Rb 4p.", "The remaining notes are on the crystal's structure and ground state.", "The gap of an oxide of Zn, Cd, In or tetravalent Sn in r²SCAN+rVV10 is often half the real one."], "caution": "Some of these results are doubtful; see the notes after them.", "values": {"filled_shells": {"Rb 4p": {"electrons_per_atom": 6.0, "centre_eV": -10.25, "lower_mark_eV": -10.8, "upper_mark_eV": -9.8}, "In 5s": {"electrons_per_atom": 0.8, "centre_eV": -4.78, "lower_mark_eV": -10.9, "upper_mark_eV": -3.7}, "In 5p": {"electrons_per_atom": 1.3, "centre_eV": -3.98, "lower_mark_eV": -11.1, "upper_mark_eV": -1.1}, "O 2p": {"electrons_per_atom": 5.1, "centre_eV": -1.63, "lower_mark_eV": -3.7, "upper_mark_eV": -0.6}, "S 3p": {"electrons_per_atom": 5.1, "centre_eV": -0.75, "lower_mark_eV": -2.5, "upper_mark_eV": -0.2}}, "shares_within_0.3_eV_of_the_valence_band_top_percent": {"S 3p": 92, "O 2p": 3, "the rest": 4}, "shares_within_0.3_eV_of_the_conduction_band_bottom_percent": {"S 3p": 11, "In 5s": 11, "O 2p": 4, "In 5p": 1, "the rest": 73}, "shares_of_the_highest_filled_state_percent": {"S 3p": 97, "the rest": 3}, "shares_of_the_lowest_empty_state_percent": {"In 5s": 10, "S 3p": 8, "O 2p": 3, "In 5p": 1, "the rest": 78}}, "structure": {"cell": {"a": 8.636, "b": 13.712, "c": 7.038, "beta": 99.54}, "sites": [["Rb", "4g", 0, 0.1642, 0], ["Rb", "4h", 0, 0.2402, 0.5], ["Rb", "4i", 0.368, 0, 0.1802], ["In", "4i", 0.1621, 0, 0.6292], ["O", "4i", 0.0763, 0, 0.3293], ["S", "8j", 0.1958, 0.3574, 0.2282]], "relaxed_in": "r²SCAN+rVV10", "starting_structure": "a calculated one, made by putting other elements into a structure from the Materials Project or the Crystallography Open Database and relaxing it with the learned potential PET-OMat"}, "ground_state": {"method": "r²SCAN+rVV10", "program": "our DFT code", "energy_above_hull_meV_per_atom": 28, "magnetic_order": "none"}, "notes_on_the_results": {"notes": ["What a shell has below the lowest energy that is counted, as in the 2s bands of N, O and F, is left out, so its count can be short. That limit may run through a band here, so the marks and centres of In 5p may depend on it.", "The highest energy at which Rb 4p holds most of the states is −9.50 eV, and the next band begins 5.10 eV above that.", "The rest of the states lies in shells that aren't named, such as most elements' outer s, or in no orbital, as between the atoms. At the conduction-band bottom it is so large that the named shells are a poor description. Most metals' empty p shells aren't projected on, so their neighbours' counts and shares take in part of that weight."]}, "run_times": {"this_property": ["Our DFT code, r²SCAN+rVV10 single point with density of states (14 atoms, 4×4×4 k-mesh, 8×8×8 k-mesh for the density of states): 65 s on 16 vCPUs (Intel Xeon)."]}}